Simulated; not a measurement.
{"material": "ZrPt₃ on AlSb(110)", "family": "metallic compounds on III–V and II–VI semiconductors", "design": {"semiconductor": "AlSb", "face": "(110)", "contact": "ZrPt3"}, "name": "ZrPt₃ on AlSb(110)", "semiconductor": "AlSb", "semiconductor_face": "(110)", "contact": "ZrPt3", "contact_structure": "relaxed from COD 1522858", "contact_space_group": "Pm-3m", "spin": "none, so any magnetic order is left out", "terminating_element": null, "segregated_element": null, "method": "Periodic cells of alternating semiconductor and contact, each with two interfaces and its own orientation of the contact, which takes the strain. The learned potential PET-MAD chose each cell's endings and arrangement. Our DFT code then relaxed all but the semiconductor's middle in r²SCAN (PAW, 480 eV). A barrier joins r²SCAN's Fermi level to the bulk's HSE06 band edges through the electrostatic potential in that middle, with spin–orbit coupling in the valence edge. It and the interface energy are means of the cell's two interfaces. The interface energy is against the bulk semiconductor and the strained contact, whose strain energy is the learned potential's, at the chemical potentials given, which are in the middle of any range that is left free, and against the pure element for any added atoms. That with no reservoir has each cell at the potentials that favour it least, of those that the two crystals allow. A relaxation has settled once its forces are under 0.12 eV/Å and the next step promises under 0.03 eV, or once they are under 0.35 eV/Å and two steps have gained under 0.03 eV.", "check_against_measurements": {"summary": "This method failed its comparison with measurements on such contacts. Against 47 published barriers of cleanly laid contacts on III–V crystals, nearly all pure metals and two on an antimony-covered face, it was 0.30 eV off (root mean square), and 0.19 eV too low on average. The difference between two contacts on one crystal was 0.22 eV off, which is worse than the 0.17 eV of predicting none, though the difference between two semiconductors under one metal did beat that. These compounds, the ordered alloys and interface energies are unchecked. So these values are this method's, and aren't known to be a real contact's.", "properties": {}}, "notes": ["every interface is clean and at 0 K; the search lets the outer 3 to 4 Å of each crystal mix, which for a reactive metal can take up most or all of the contact, as that may be only 11 Å thick", "the search is short and can miss the lowest arrangement, and the barriers have no image lowering or band bending", "the k-mesh is shifted to leave out the zone's centre, so states at a band's very edge aren't sampled; a negative barrier means that the Fermi level lies in the band, and its size is rough", "VASP supplied the band edges' small steps from the k-mesh to the true extrema, and the spin–orbit shift"], "caution": "Some of these results are doubtful; see the notes after them.", "electron_barrier_eV": 0.99, "hole_barrier_eV": 0.58, "hse06_band_gap_eV": 1.57, "interface_energy_J_per_m2": 0.49, "interface_energy_with_no_reservoir_J_per_m2": 0.75, "values_are": "means over the cells", "cells_without_a_result": 0, "barrier_standard_error_eV": 0.14, "barrier_standard_error_is": "from the 0.14 eV by which such a contact's cells usually scatter", "chemical_potentials_against_the_elements_eV": {"Al": -0.27, "Sb": -0.27, "Zr": -2.22, "Pt": -0.74}, "cells": [{"contact_face": "(210)", "contact_strains_percent": [2.4, -2.8], "area_angstrom2": 108.0, "formula": "Al57Pt67Sb55Zr21", "electron_barrier_eV": 0.99, "hole_barrier_eV": 0.58, "interface_energy_J_per_m2": 0.49, "rough_electron_barriers_at_the_semiconductors_upper_and_lower_faces_from_the_field_in_its_middle_eV": [0.86, 1.12], "k_mesh": [4, 2, 1], "largest_force_eV_per_angstrom": 0.065, "relaxation_settled": true, "thickest_mixed_layer_angstrom": 2.3, "contact_atoms": 88, "contact_atoms_over_3.6_angstrom_from_the_semiconductors": 44, "structure_from_the_learned_potential": {"lattice_angstrom": [[8.74, 0.0, 0.0], [0.0, 12.361, 0.0], [1.115, -3.278, 42.875]], "species": ["Zr", "Zr", "Zr", "Pt", "Pt", "Pt", "Pt", "Pt", "Pt", "Pt", "Pt", "Pt", "Zr", "Pt", "Pt", "Zr", "Pt", "Zr", "Al", "Pt", "Al", "Pt", "Al", "Al", "Al", "Al", "Al", "Sb", "Pt", "Pt", "Al", "Pt", "Pt", "Sb", "Sb", "Sb", "Al", "Sb", "Sb", "Sb", "Sb", "Sb", "Al", "Al", "Sb", "Sb", "Al", "Al", "Sb", "Al", "Sb", "Sb", "Al", "Sb", "Sb", "Al", "Al", "Al", "Al", "Al", "Al", "Sb", "Sb", "Sb", "Sb", "Al", "Al", "Al", "Al", "Sb", "Sb", "Sb", "Sb", "Al", "Al", "Al", "Al", "Sb", "Sb", "Sb", "Sb", "Al", "Al", "Al", "Al", "Sb", "Sb", "Sb", "Sb", "Al", "Al", "Al", "Al", "Sb", "Sb", "Sb", "Sb", "Al", "Al", "Al", "Al", "Sb", "Sb", "Sb", "Sb", "Al", "Sb", "Sb", "Al", "Sb", "Al", "Al", "Sb", "Sb", "Al", "Al", "Al", "Sb", "Sb", "Al", "Sb", "Sb", "Sb", "Al", "Sb", "Sb", "Al", "Al", "Sb", "Sb", "Sb", "Al", "Pt", "Al", "Pt", "Al", "Pt", "Pt", "Pt", "Pt", "Zr", "Zr", "Al", "Zr", "Al", "Pt", "Pt", "Pt", "Pt", "Pt", "Pt", "Pt", "Pt", "Pt", "Pt", "Zr", "Zr", "Zr", "Pt", "Pt", "Pt", "Pt", "Pt", "Pt", "Pt", "Pt", "Pt", "Zr", "Zr", "Zr", "Pt", "Pt", "Pt", "Pt", "Pt", "Pt", "Pt", "Pt", "Pt", "Zr", "Zr", "Zr", "Pt", "Pt", "Pt", "Pt", "Pt", "Pt", "Pt", "Pt", "Pt", "Zr", "Zr", "Zr", "Pt", "Pt", "Pt", "Pt", "Pt", "Pt"], "cartesian_positions_angstrom": [[1.072, 8.846, -18.497], [1.021, 0.566, -18.335], [1.03, 4.808, -18.273], [5.465, 6.802, -18.381], [5.425, 2.654, -18.353], [5.381, 10.948, -18.318], [8.008, 2.65, -17.653], [7.977, 10.903, -17.595], [3.716, 8.861, -17.482], [3.767, 4.773, -17.446], [3.645, 0.604, -17.404], [8.001, 6.943, -17.372], [6.466, 4.639, -16.544], [2.078, 6.804, -16.557], [1.872, 10.771, -16.548], [6.428, 0.575, -16.429], [1.873, 2.701, -16.514], [6.241, 9.144, -16.294], [4.237, 2.715, -16.061], [4.733, 6.836, -15.731], [0.581, 8.423, -15.625], [4.378, 11.109, -15.52], [1.725, 0.566, -15.138], [8.491, 2.668, -15.251], [8.556, 10.973, -15.2], [3.36, 8.823, -14.888], [7.163, 6.813, -14.816], [1.64, 4.867, -14.778], [5.979, 2.589, -14.381], [7.788, 4.633, -13.82], [4.356, 0.763, -13.948], [7.815, 8.97, -13.831], [8.107, 0.61, -13.89], [4.96, 5.146, -13.642], [6.137, 11.002, -13.454], [1.666, 9.111, -12.679], [0.803, 11.719, -12.283], [7.483, 2.496, -12.15], [8.821, 6.197, -11.862], [6.381, 7.627, -11.908], [3.037, 0.741, -11.55], [4.473, 4.758, -10.063], [2.547, 2.944, -9.821], [2.01, 9.349, -9.908], [4.179, 10.944, -9.861], [8.608, 10.93, -9.843], [6.447, 9.384, -9.867], [6.594, 3.221, -9.676], [0.238, 4.453, -9.57], [4.394, 6.101, -7.739], [2.242, 7.75, -7.732], [6.531, 7.756, -7.687], [8.71, 12.38, -7.63], [2.178, 1.522, -7.597], [6.517, 1.518, -7.638], [4.327, 12.347, -7.606], [0.043, 6.252, -7.6], [2.185, 3.09, -5.463], [2.185, 9.27, -5.463], [6.555, 3.09, -5.463], [6.555, 9.27, -5.463], [0.0, 10.816, -5.463], [0.0, 4.635, -5.463], [4.37, 10.816, -5.463], [4.37, 4.635, -5.463], [4.37, 6.18, -3.278], [4.37, 0.0, -3.278], [0.0, 6.18, -3.278], [0.0, 0.0, -3.278], [2.185, 1.545, -3.278], [2.185, 7.725, -3.278], [6.555, 1.545, -3.278], [6.555, 7.725, -3.278], [6.555, 9.27, -1.092], [6.555, 3.09, -1.092], [2.185, 9.27, -1.092], [2.185, 3.09, -1.092], [4.37, 4.635, -1.092], [4.37, 10.816, -1.092], [0.0, 4.635, -1.092], [0.0, 10.816, -1.092], [0.0, 0.0, 1.092], [0.0, 6.18, 1.092], [4.37, 0.0, 1.092], [4.37, 6.18, 1.092], [6.555, 7.725, 1.092], [6.555, 1.545, 1.092], [2.185, 7.725, 1.092], [2.185, 1.545, 1.092], [2.185, 3.09, 3.278], [2.185, 9.27, 3.278], [6.555, 3.09, 3.278], [6.555, 9.27, 3.278], [0.0, 10.816, 3.278], [0.0, 4.635, 3.278], [4.37, 10.816, 3.278], [4.37, 4.635, 3.278], [4.37, 6.18, 5.463], [4.37, 0.0, 5.463], [0.0, 6.18, 5.463], [0.0, 0.0, 5.463], [2.185, 1.545, 5.463], [2.185, 7.725, 5.463], [6.555, 1.545, 5.463], [6.555, 7.725, 5.463], [6.584, 3.201, 7.569], [0.058, 10.693, 7.577], [4.312, 10.776, 7.592], [6.524, 9.28, 7.596], [4.349, 4.642, 7.62], [2.173, 3.09, 7.698], [2.209, 9.137, 7.73], [0.017, 4.734, 7.77], [6.606, 1.434, 9.544], [0.09, 12.336, 9.627], [4.422, 12.266, 9.797], [4.326, 6.154, 9.814], [6.429, 7.827, 9.824], [2.26, 1.581, 9.961], [8.611, 6.242, 10.063], [2.166, 7.68, 10.075], [5.364, 10.165, 11.29], [4.783, 4.136, 11.583], [7.606, 1.439, 11.966], [8.298, 10.958, 11.995], [7.666, 4.651, 12.144], [3.131, 8.722, 12.437], [2.06, 2.665, 12.537], [2.46, 11.396, 12.578], [5.384, 1.288, 13.608], [0.542, 7.556, 13.605], [5.108, 5.804, 13.658], [8.699, 2.68, 13.733], [5.415, 9.842, 13.966], [3.756, 3.548, 14.152], [8.341, 0.203, 14.246], [3.93, 7.746, 14.534], [7.894, 9.652, 14.607], [7.579, 5.563, 14.665], [3.861, 11.778, 14.75], [2.019, 5.455, 15.313], [2.07, 9.778, 15.357], [6.341, 7.673, 15.463], [2.041, 1.521, 15.426], [6.261, 3.515, 15.486], [6.438, 11.779, 15.581], [4.84, 5.547, 16.184], [0.236, 7.603, 16.338], [4.812, 1.542, 16.351], [0.195, 3.521, 16.388], [0.423, 11.759, 16.412], [4.694, 9.693, 16.47], [2.971, 3.529, 17.081], [2.938, 7.595, 17.136], [2.969, 11.782, 17.314], [7.388, 1.373, 17.321], [7.368, 9.782, 17.345], [7.386, 5.572, 17.46], [5.592, 11.755, 18.262], [5.645, 3.529, 18.131], [5.648, 7.639, 18.092], [1.263, 1.499, 18.13], [1.287, 5.566, 18.07], [1.251, 9.65, 18.132], [8.255, 11.764, 19.108], [8.251, 3.516, 19.106], [8.242, 7.636, 19.078], [3.882, 1.474, 19.076], [3.891, 5.588, 18.979], [3.86, 9.681, 19.105], [2.144, 11.765, 19.978], [2.156, 3.533, 19.924], [2.14, 7.614, 19.925], [6.508, 1.459, 19.982], [6.471, 5.583, 20.014], [6.493, 9.696, 20.018], [4.743, 11.763, 20.934], [4.76, 3.515, 20.864], [4.746, 7.632, 20.86], [0.408, 1.464, 20.898], [0.38, 5.575, 20.899], [0.396, 9.698, 20.892], [7.381, 11.768, 21.791], [7.393, 3.514, 21.784], [7.367, 7.639, 21.791], [3.014, 1.471, 21.833], [3.023, 5.571, 21.724], [3.005, 9.693, 21.824], [1.287, 11.761, 22.643], [1.281, 3.519, 22.694], [1.28, 7.635, 22.64], [5.648, 1.471, 22.744], [5.648, 5.569, 22.724], [5.611, 9.705, 22.739], [3.866, 11.769, 23.647], [3.912, 3.522, 23.582], [3.891, 7.622, 23.58], [8.302, 1.491, 23.605], [8.256, 5.584, 23.608], [8.241, 9.687, 23.579]]}, "structure_relaxed_in_r2scan": {"lattice_angstrom": [[8.74, 0.0, 0.0], [0.0, 12.361, 0.0], [1.171, -3.335, 42.936]], "species": ["Zr", "Zr", "Zr", "Pt", "Pt", "Pt", "Pt", "Pt", "Pt", "Pt", "Pt", "Pt", "Zr", "Pt", "Pt", "Zr", "Pt", "Zr", "Al", "Pt", "Al", "Pt", "Al", "Al", "Al", "Al", "Al", "Sb", "Pt", "Pt", "Al", "Pt", "Pt", "Sb", "Sb", "Sb", "Al", "Sb", "Sb", "Sb", "Sb", "Sb", "Al", "Al", "Sb", "Sb", "Al", "Al", "Sb", "Al", "Sb", "Sb", "Al", "Sb", "Sb", "Al", "Al", "Al", "Al", "Al", "Al", "Sb", "Sb", "Sb", "Sb", "Al", "Al", "Al", "Al", "Sb", "Sb", "Sb", "Sb", "Al", "Al", "Al", "Al", "Sb", "Sb", "Sb", "Sb", "Al", "Al", "Al", "Al", "Sb", "Sb", "Sb", "Sb", "Al", "Al", "Al", "Al", "Sb", "Sb", "Sb", "Sb", "Al", "Al", "Al", "Al", "Sb", "Sb", "Sb", "Sb", "Al", "Sb", "Sb", "Al", "Sb", "Al", "Al", "Sb", "Sb", "Al", "Al", "Al", "Sb", "Sb", "Al", "Sb", "Sb", "Sb", "Al", "Sb", "Sb", "Al", "Al", "Sb", "Sb", "Sb", "Al", "Pt", "Al", "Pt", "Al", "Pt", "Pt", "Pt", "Pt", "Zr", "Zr", "Al", "Zr", "Al", "Pt", "Pt", "Pt", "Pt", "Pt", "Pt", "Pt", "Pt", "Pt", "Pt", "Zr", "Zr", "Zr", "Pt", "Pt", "Pt", "Pt", "Pt", "Pt", "Pt", "Pt", "Pt", "Zr", "Zr", "Zr", "Pt", "Pt", "Pt", "Pt", "Pt", "Pt", "Pt", "Pt", "Pt", "Zr", "Zr", "Zr", "Pt", "Pt", "Pt", "Pt", "Pt", "Pt", "Pt", "Pt", "Pt", "Zr", "Zr", "Zr", "Pt", "Pt", "Pt", "Pt", "Pt", "Pt"], "cartesian_positions_angstrom": [[1.057, 8.872, -18.495], [1.021, 0.611, -18.359], [1.021, 4.818, -18.257], [5.457, 6.852, -18.417], [5.413, 2.682, -18.396], [5.394, 10.965, -18.394], [8.008, 2.678, -17.663], [7.982, 10.935, -17.617], [3.702, 8.898, -17.488], [3.752, 4.793, -17.496], [3.66, 0.624, -17.471], [8.009, 6.925, -17.445], [6.452, 4.652, -16.516], [2.062, 6.821, -16.589], [1.866, 10.816, -16.557], [6.473, 0.614, -16.424], [1.87, 2.7, -16.523], [6.274, 9.106, -16.356], [4.228, 2.724, -16.093], [4.734, 6.864, -15.756], [0.603, 8.451, -15.637], [4.424, 11.092, -15.619], [1.608, 0.592, -15.18], [8.492, 2.716, -15.244], [8.526, 10.962, -15.204], [3.38, 8.851, -14.873], [7.232, 6.803, -14.859], [1.695, 4.874, -14.727], [5.964, 2.616, -14.416], [7.778, 4.624, -13.825], [4.484, 0.716, -13.927], [7.828, 8.945, -13.871], [8.086, 0.621, -13.935], [4.974, 5.27, -13.578], [6.094, 10.944, -13.458], [1.657, 9.191, -12.712], [0.749, 11.801, -12.264], [7.454, 2.502, -12.164], [8.953, 6.056, -11.833], [6.554, 7.563, -11.916], [3.05, 0.736, -11.571], [4.461, 4.77, -10.059], [2.566, 2.94, -9.781], [1.963, 9.325, -9.945], [4.126, 10.935, -9.862], [8.578, 10.919, -9.855], [6.412, 9.366, -9.88], [6.572, 3.208, -9.682], [0.221, 4.39, -9.539], [4.383, 6.106, -7.734], [2.236, 7.759, -7.733], [6.524, 7.751, -7.689], [8.704, 12.372, -7.634], [2.182, 1.501, -7.581], [6.512, 1.515, -7.629], [4.334, 12.342, -7.603], [0.052, 6.238, -7.614], [2.185, 3.09, -5.463], [2.185, 9.27, -5.463], [6.555, 3.09, -5.463], [6.555, 9.27, -5.463], [0.0, 10.816, -5.463], [0.0, 4.635, -5.463], [4.37, 10.816, -5.463], [4.37, 4.635, -5.463], [4.37, 6.18, -3.278], [4.37, 0.0, -3.278], [0.0, 6.18, -3.278], [0.0, 0.0, -3.278], [2.185, 1.545, -3.278], [2.185, 7.725, -3.278], [6.555, 1.545, -3.278], [6.555, 7.725, -3.278], [6.555, 9.27, -1.092], [6.555, 3.09, -1.092], [2.185, 9.27, -1.092], [2.185, 3.09, -1.092], [4.37, 4.635, -1.092], [4.37, 10.816, -1.092], [0.0, 4.635, -1.092], [0.0, 10.816, -1.092], [0.0, 0.0, 1.092], [0.0, 6.18, 1.092], [4.37, 0.0, 1.092], [4.37, 6.18, 1.092], [6.555, 7.725, 1.092], [6.555, 1.545, 1.092], [2.185, 7.725, 1.092], [2.185, 1.545, 1.092], [2.185, 3.09, 3.278], [2.185, 9.27, 3.278], [6.555, 3.09, 3.278], [6.555, 9.27, 3.278], [0.0, 10.816, 3.278], [0.0, 4.635, 3.278], [4.37, 10.816, 3.278], [4.37, 4.635, 3.278], [4.37, 6.18, 5.463], [4.37, 0.0, 5.463], [0.0, 6.18, 5.463], [0.0, 0.0, 5.463], [2.185, 1.545, 5.463], [2.185, 7.725, 5.463], [6.555, 1.545, 5.463], [6.555, 7.725, 5.463], [6.551, 3.22, 7.569], [0.071, 10.72, 7.56], [4.299, 10.775, 7.569], [6.544, 9.33, 7.56], [4.314, 4.655, 7.6], [2.137, 3.09, 7.703], [2.198, 9.136, 7.738], [-0.013, 4.753, 7.78], [6.562, 1.455, 9.539], [0.033, 12.351, 9.616], [4.394, 12.263, 9.757], [4.373, 6.222, 9.753], [6.436, 7.908, 9.785], [2.211, 1.554, 9.953], [8.606, 6.262, 10.11], [2.176, 7.696, 10.108], [5.291, 10.138, 11.293], [4.832, 4.266, 11.507], [7.388, 1.331, 12.036], [8.137, 10.96, 11.891], [7.664, 4.632, 12.171], [3.045, 8.663, 12.548], [1.837, 2.69, 12.476], [2.356, 11.355, 12.771], [5.251, 1.514, 13.695], [0.42, 7.5, 13.675], [5.073, 5.797, 13.696], [8.561, 2.528, 13.765], [5.347, 9.832, 14.015], [3.522, 3.678, 13.878], [8.456, 0.065, 14.231], [3.941, 7.741, 14.638], [7.795, 9.591, 14.683], [7.475, 5.562, 14.696], [3.969, 11.79, 14.818], [2.043, 5.42, 15.321], [2.103, 9.829, 15.389], [6.339, 7.658, 15.523], [2.13, 1.615, 15.376], [6.168, 3.476, 15.498], [6.522, 11.777, 15.652], [4.807, 5.536, 16.261], [0.274, 7.552, 16.415], [4.824, 1.455, 16.526], [0.244, 3.492, 16.403], [0.461, 11.747, 16.47], [4.727, 9.659, 16.547], [2.986, 3.487, 17.23], [2.966, 7.568, 17.227], [2.997, 11.722, 17.382], [7.439, 1.378, 17.318], [7.408, 9.759, 17.381], [7.408, 5.524, 17.453], [5.626, 11.704, 18.339], [5.658, 3.51, 18.199], [5.681, 7.61, 18.182], [1.307, 1.459, 18.186], [1.307, 5.536, 18.153], [1.28, 9.621, 18.201], [8.29, 11.743, 19.152], [8.282, 3.488, 19.136], [8.277, 7.595, 19.126], [3.91, 1.431, 19.139], [3.915, 5.561, 19.036], [3.891, 9.66, 19.151], [2.178, 11.74, 20.041], [2.179, 3.498, 20.001], [2.176, 7.59, 19.99], [6.545, 1.443, 20.018], [6.508, 5.548, 20.04], [6.536, 9.663, 20.07], [4.788, 11.739, 20.983], [4.797, 3.488, 20.912], [4.793, 7.603, 20.907], [0.442, 1.437, 20.939], [0.423, 5.545, 20.927], [0.435, 9.672, 20.929], [7.424, 11.744, 21.833], [7.432, 3.49, 21.822], [7.42, 7.608, 21.818], [3.053, 1.443, 21.9], [3.068, 5.541, 21.783], [3.051, 9.66, 21.871], [1.326, 11.732, 22.69], [1.32, 3.492, 22.732], [1.329, 7.602, 22.683], [5.693, 1.444, 22.788], [5.697, 5.544, 22.774], [5.663, 9.674, 22.788], [3.923, 11.738, 23.654], [3.965, 3.503, 23.614], [3.947, 7.59, 23.616], [8.34, 1.459, 23.644], [8.312, 5.559, 23.629], [8.302, 9.655, 23.616]]}}], "notes_on_the_results": {"notes": ["in its cell the two crystals have mixed, so the interface isn't abrupt: the barrier there is that of the mixed layer found, and not of the contact's own crystal and face, and the interface energy includes the heat of that reaction, as far as this thin cell and short search let it go", "the search could add or remove atoms at the chemical potentials given, as if from a reservoir, and the interface energy includes what that gained; had the two crystals been their only source, with pure elements left over, the same cells would give 0.75 J/m², or less if those elements reacted in turn"]}, "run_times": ["structure search with the learned potential PET-MAD, 2 runs (151 to 200 atoms): 1,006 to 1,367 s each on 16 vCPUs (AMD EPYC).", "r²SCAN relaxation in our DFT code (200 atoms): 692 s on 60 vCPUs (AMD EPYC).", "r²SCAN single point in our DFT code (200 atoms): 621 s on 60 vCPUs (AMD EPYC)."]}